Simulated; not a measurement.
{"formula": "Cs2Mn3Te4", "space_group": "Ibam", "property": "surface energy and band edges", "of": {"face": "(0 1 0)", "termination": "Mn, with CsTe2 at 1.50 Å beneath it as cut"}, "method": {"name": "r²SCAN+rVV10 on a slab, with HSE06 for the band edges that are marked so", "program": "dft", "known_error": "Magnets with a gap are untested, and on ten faces of other crystals ionisation energies were on average 0.8 eV too low in r²SCAN and 0.4 eV off in HSE06, and up to 1.7 and 1.1 too low."}, "notes": ["The slab was started in the crystal's magnetic order, and no other was tried at the face.", "The band edges are the crystal's own, and leave out the face's states in the gap.", "The moments are sizes, for each element's outermost atoms, however deep those lie. Each is within a sphere whose radius is about 0.4 of its atom's shortest bond, so a change in that bond at the face changes the value by that alone.", "The cut parts a slightly buckled plane of atoms, and a face that ends in the whole plane can have very different values.", "The cut breaks 8.1 Cs–Te (3.89 Å) and 8.1 Mn–Te (2.71 Å) bonds per nm², besides 8.1 Mn–Mn (3.20 to 3.24 Å) contacts, for the two new faces together.", "The slab's atoms weren't shaken in DFT, so any distortion that orders the orbitals at the face may have been missed. In our tests with a U on six faces whose ions have a choice of orbitals, shaking lowered two surface energies, by 12 and 23%.", "The slab is bare and stoichiometric. A learned potential (PET-OMat) chose its cut and starting positions, from which r²SCAN+rVV10 relaxed it, with its middle held. A reconstruction may have been missed.", "The remaining notes are on the crystal's structure and ground state.", "Without a U, the gap in r²SCAN+rVV10 of a compound with moments on an open d shell can be several times too narrow.", "With spin–orbit coupling a gap in r²SCAN+rVV10 is usually too narrow, so it needn't be nearer the real one than the gap without.", "r²SCAN+rVV10 can choose the wrong magnetic order, or give one to a crystal that really has none."], "caution": "Some of these results are doubtful; see the notes after them.", "structure": {"cell": {"a": 6.39, "b": 12.702, "c": 15.402}, "sites": [["Cs", "8j", 0.2381, 0.3772, 0], ["Mn", "4a", 0, 0, 0.25], ["Mn", "8g", 0, 0.2552, 0.25], ["Te", "16k", 0.2376, 0.1286, 0.148]], "relaxed_in": "r²SCAN+rVV10", "starting_structure": "a measured one from the Crystallography Open Database", "slab": {"atoms": 54, "thickness_A": 19.1, "surface_cell": {"a": 6.39, "b": 15.4, "gamma": 90.0}}}, "values": {"surface_energy_J_per_m2": 0.44, "ionisation_energy_eV": 5.22, "electron_affinity_eV": 3.21, "ionisation_energy_hse06_eV": 5.69, "electron_affinity_hse06_eV": 2.86, "gap_at_face_eV": 1.27, "filled_surface_states_above_valence_top_eV": 0.74, "tensile_surface_stress_averaged_over_directions_N_per_m": 0.0, "outer_atoms_move_out_from_slab_middle_A": {"Mn": -2.85}, "moment_within_spheres_of_topmost_atoms_μB": {"Mn": 4.32}, "their_moment_within_spheres_in_the_crystal_μB": {"Mn": 4.25}}, "ground_state": {"method": "r²SCAN+rVV10", "program": "dft", "energy_above_hull_meV_per_atom": 0, "magnetic_order": "antiferromagnetic"}, "notes_on_the_results": {"notes": ["Relaxing forms new Mn–Te bonds of 2.93 Å in place of severed ones.", "It moves Mn atoms by up to 2.9 Å, so the values are of a face that has rearranged, and may no longer end as it was cut.", "The values leave out spin–orbit coupling, which takes the crystal's gap from 2.01 to 1.87 eV, and can move both band edges."]}, "run_times": {"this_property": ["The learned potential PET-OMat, first guess at the structure, which DFT may not use (18 atoms): 12 s on 4 vCPUs (AMD EPYC).", "The learned potential PET-OMat, screening and relaxations of candidate slabs, 4 runs: from 65 s (at most 96 atoms, 1 face) to 5.7 min (at most 96 atoms, 15 faces) on 16 vCPUs, summing to 10 min.", "r²SCAN+rVV10 relaxation in a fixed cell, 6 runs (6 k-points, spin-polarised, cell with vacuum): from 90 s (36 atoms, 4 steps) to 5.0 min (54 atoms, 4 steps) on 16 vCPUs (Intel Xeon), summing to 16 min.", "r²SCAN+rVV10 single point, 12 runs (spin-polarised): from 28 s (36 atoms, 2 k-points, cell with vacuum) to 4.2 min (54 atoms, 8 k-points, cell with vacuum) on 16 vCPUs (Intel Xeon), summing to 16 min.", "r²SCAN+rVV10 single point with band energies, 3 runs (54 atoms, 8 k-points, spin-polarised, cell with vacuum): from 4.2 min to 8.8 min (both of those: bands at 14 k-points) on 16 vCPUs (Intel Xeon), summing to 20 min.", "r²SCAN+rVV10 single point with band energies (18 atoms, 16 k-points, bands at 1 k-point, spin-polarised): 59 s on 4 vCPUs (Intel Xeon).", "HSE06 single point with band energies (18 atoms, 16 k-points, bands at 6 k-points, spin-polarised): 4.8 min on 16 vCPUs (Intel Xeon).", "HSE06 single point, 3 runs (36 atoms, spin-polarised, cell with vacuum): from 2.0 min (2 k-points) to 3.8 min (4 k-points) on 16 vCPUs (Intel Xeon), summing to 8.8 min.", "Together these used 20 vCPU-hours.", "These runs were for 3 cuts of its faces together."]}}